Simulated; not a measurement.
{"formula": "La2CoIrO6", "space_group": "P2_1/c", "property": "dielectric response", "method": {"name": "PBEsol+U (U = 3.32 eV on Co and 2.5 eV on Ir) perturbation theory, at 0 K, in its magnetic order", "program": "dft", "known_error": "In our tests of PBEsol on magnetic insulators, nearly all with a U, the electronic permittivity was typically 17% above the measured one (17 crystals, whose mean errors ran from 5 to 40%), and the static one typically 15% off, mostly too high, and at worst by about 43% (19, many measured at room temperature), but no tested crystal had a moment on a 4d or 5d metal."}, "notes": ["The indices and the reflectance, at normal incidence, hold well below the gap and above the vibrations, and the polarisability is by Clausius and Mossotti's relation. A single permittivity is a mean over directions, and the single index and the reflectance follow from the mean electronic permittivity. The principal indices are listed lowest first, and the birefringence is their spread.", "Tensors have x along a and y in the plane of a and b, and a Born tensor is that of the atom at its site's listed position, with a row for each direction of the field. An element's sites are numbered in the structure's order.", "The listed frequencies are harmonic, at Γ and transverse, with each degenerate set given once. Stability away from Γ wasn't calculated.", "The values leave out spin–orbit coupling.", "The remaining notes are on the crystal's structure and ground state.", "The magnetic orders were compared without spin–orbit coupling, which is strong on Ir, and can change which is lowest.", "r²SCAN+U can choose the wrong magnetic order, or give one to a crystal that really has none."], "caution": "Some of these results are doubtful; see the notes after them.", "values": {"static_permittivity": 21.9, "electronic_permittivity": 8.67, "ionic_permittivity": 13.3, "refractive_index": 2.94, "principal_refractive_indices": [2.741, 3.014, 3.067], "birefringence": 0.326, "reflectance_below_the_gap": 0.243, "electronic_polarisability_Å3_per_formula_unit": 21.2, "static_permittivity_tensor": [[22.0, 0, 0.5], [0, 20.8, 0], [0.5, 0, 23.0]], "electronic_permittivity_tensor": [[7.68, 0, 0.54], [0, 9.09, 0], [0.54, 0, 9.24]], "born_charges_e": [{"site": "La", "mean": 4.38, "tensor": [[4.43, 0.33, 0.25], [0.3, 4.34, 0.08], [-0.14, 0.36, 4.36]]}, {"site": "Co", "mean": 2.22, "tensor": [[2.2, 0.27, 0.07], [-0.01, 2.34, -0.13], [0.16, -0.04, 2.11]]}, {"site": "Ir", "mean": 3.32, "tensor": [[2.57, 0.34, 0.06], [0.06, 3.43, -0.29], [-0.41, -0.09, 3.95]]}, {"site": "O1", "mean": -2.39, "tensor": [[-2.75, 0.43, -0.17], [0.5, -2.32, 0.12], [-0.2, -0.02, -2.09]]}, {"site": "O2", "mean": -2.34, "tensor": [[-2.0, -0.71, -0.44], [-0.51, -3.04, -0.58], [-0.15, -0.33, -2.0]]}, {"site": "O3", "mean": -2.41, "tensor": [[-2.07, 0.23, 0.29], [0.25, -1.87, 0.2], [0.61, 0.29, -3.29]]}], "infrared_active_frequencies_cm-1": [80, 109, 111, 121, 126, 134, 144, 149, 154, 207, 211, 219, 220, 227, 249, 263, 272, 297, 305, 337, 346, 364, 392, 395, 399, 436, 445, 514, 522, 528, 530, 574, 585], "permittivity_that_each_adds": [0.07, 0.14, 0.28, 0.21, 1.28, 2.42, 0.28, 1.17, 0.98, 0.24, 0.25, 0.07, 0.08, 0.0, 0.2, 0.06, 0.67, 0.77, 0.11, 0.14, 0.93, 0.01, 0.1, 0.6, 0.61, 0.01, 0.05, 0.01, 0.63, 0.0, 0.37, 0.52, 0.0], "other_optical_frequencies_cm-1": [88, 95, 135, 136, 143, 156, 204, 206, 216, 219, 265, 279, 314, 321, 356, 362, 368, 379, 423, 461, 548, 594, 630, 644], "highest_polar_longitudinal_frequency_cm-1": 636}, "structure": {"cell": {"a": 5.503, "b": 5.815, "c": 9.533, "beta": 124.41}, "sites": [["La", "4e", 0.2311, 0.0553, 0.7475], ["Co", "2a", 0, 0, 0], ["Ir", "2d", 0.5, 0, 0.5], ["O", "4e", 0.1557, 0.2025, 0.4515], ["O", "4e", 0.2676, 0.7074, 0.4577], ["O", "4e", 0.3365, 0.0233, 0.253]], "relaxed_in": "r²SCAN+U (U = 2.3 eV on Co)", "starting_structure": "a calculated one from the Materials Project"}, "ground_state": {"method": "r²SCAN+U", "program": "dft", "energy_above_hull_meV_per_atom": 0, "magnetic_order": "ferromagnetic"}, "notes_on_the_results": {"notes": ["In r²SCAN+U the gap is under 0.3 eV, so the crystal was relaxed again in PBEsol+U, with a U of 3.32 eV on Co and 2.5 eV on Ir. These results are for that crystal, and the structure that is given is the one from which it began. The new cell is 1.8% smaller, and its gap on the k-mesh is 0.31 eV.", "The least direct gap is only 0.38 eV in PBEsol+U, whose gaps are usually too narrow, so the electronic permittivity and the figures that grow with it may be too large. In our tests r²SCAN's ε∞ was 7% above measurement in GaAs, but 29% in Cu₂O, whose band edge has d states.", "Of the 13.3 that the ions add to the mean permittivity, 2.42 comes from the vibration at 134 cm⁻¹ (kinetic energy 50% La and 37% Ir), 1.28 from that at 126 cm⁻¹ (40% La, 33% Ir and 21% Co) and 1.17 from that at 149 cm⁻¹ (49% La, 24% Co, 16% Ir and 10% O). The lowest vibration that adds 0.1 or more is at 109 cm⁻¹ (70% La and 18% Ir), and adds 0.14. The polar vibrations' mean frequency, weighted by what each adds and taken over inverse squares, is 174 cm⁻¹.", "The lowest optical vibration's kinetic energy is 77% La and 15% Ir, and the highest one's 100% O.", "With so narrow a gap the electronic permittivity can be far off.", "The structure's symmetry forbids piezoelectricity.", "A separate calculation in HSE06, on the structure that is given, gave a mean electronic permittivity of 5.61. HSE06 was usually the nearer to measurement in our tests on magnets, so this record's electronic permittivity and indices may be too high by more than its known error says. But with so narrow a gap HSE06's can be far off too.", "The remaining notes are on the crystal's structure and ground state.", "The crystal has moments on Ir, which has no U, and in our tests on such compounds so narrow a gap in r²SCAN+U was typically a seventh of HSE06's."]}, "run_times": {"this_property": ["PBEsol+U single point, 8 runs (20 atoms, spin-polarised): from 11 s (24 k-points, light settings) to 31 s (36 k-points) on 4 vCPUs (AMD EPYC), summing to 2.4 min.", "PBEsol+U single point, 2 runs (20 atoms, spin-polarised): 23 s (160 k-points) and 24 s (192 k-points) on 16 vCPUs (AMD EPYC).", "PBEsol+U search for the lowest filling of the orbitals, 2 runs (20 atoms, 12 k-points, spin-polarised, light settings): 11 s to 2.1 min each on 4 vCPUs (AMD EPYC).", "PBEsol+U relaxation (20 atoms, 72 k-points, spin-polarised, 7 steps): 32 s on 16 vCPUs (AMD EPYC).", "PBEsol+U single point with band energies, 3 runs (20 atoms, 160 k-points, spin-polarised): from 22 s (bands at 44 k-points) to 42 s (bands at 164 k-points) on 16 vCPUs (AMD EPYC), summing to 90 s.", "PBEsol+U DFPT Γ-point phonons, permittivity and Born charges with their ground state (20 atoms, 160 k-points, 192-point k-mesh for the field's response in a reduced basis, spin-polarised): 48 min on 32 vCPUs (AMD EPYC).", "Together these used 27 vCPU-hours."]}}